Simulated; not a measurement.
{"formula": "Ge5F12", "space_group": "P2_1/c", "property": "effective masses", "method": {"name": "r²SCAN without spin–orbit coupling or phonons, as the bare bands' conductivity masses, averaged over each edge's carriers at 300 K", "program": "The DFT code and BoltzTraP2 26.3.1", "known_error": "We have no test on bands as narrow as its holes', whose masses depend strongly on the functional, and whose real carriers often hop as small polarons, while in our tests the electrons' masses of 12 semiconductors were 8% off HSE06's."}, "notes": ["The layers lie in the bc plane.", "A carrier's mass is the harmonic mean over directions.", "The distance to the next band is the least at one k-point, among the states within 0.1 eV of the edge.", "Coordinates of k are in the reciprocal axes of the conventional cell.", "The remaining notes are on the crystal's structure and ground state.", "The gap of a halide in r²SCAN is typically 25 to 35% too narrow, by our tests."], "caution": "The crystal's structure or ground state is in some doubt; see the notes after the results.", "values": {"electron_mass_mₑ": 2.2, "electron_masses_by_direction_mₑ": {"at 3° from the normal to the ab plane": 1.8, "along b": 1.8, "at 3° from a": 4.5}, "electron_mass_within_layers_mₑ": 1.8, "electron_density_of_states_mass_mₑ": 5.1, "effective_density_of_conduction_states_at_300_K_per_cm3": 2.9e+20, "conduction_bottom_at": "near k = (0.19, 0.4, −0.49)", "distance_to_the_next_conduction_band_eV": 0.0, "hole_mass_mₑ": 4.7, "hole_masses_by_direction_mₑ": {"at 20° from a": 2.8, "at 20° from the normal to the ab plane": 4.1, "along b": 31}, "hole_mass_within_layers_mₑ": 6.8, "hole_density_of_states_mass_mₑ": 8.4, "effective_density_of_valence_states_at_300_K_per_cm3": 6.1e+20, "valence_top_at": "near k = (0.39, 0, −0.52)", "distance_to_the_next_valence_band_eV": 0.0}, "structure": {"cell": {"a": 8.447, "b": 7.688, "c": 7.903, "beta": 93.68}, "sites": [["Ge", "2a", 0, 0, 0], ["Ge", "4e", 0.2026, 0.0584, 0.6282], ["Ge", "4e", 0.3927, 0.6344, 0.6765], ["F", "4e", 0.0458, 0.1424, 0.1706], ["F", "4e", 0.1385, 0.6578, 0.5952], ["F", "4e", 0.1624, 0.0965, 0.8856], ["F", "4e", 0.3329, 0.567, 0.8811], ["F", "4e", 0.3473, 0.6247, 0.2324], ["F", "4e", 0.3717, 0.2045, 0.6664]], "relaxed_in": "r²SCAN", "starting_structure": "a calculated one from the Open Quantum Materials Database"}, "ground_state": {"method": "r²SCAN", "program": "dft", "energy_above_hull_meV_per_atom": 0, "magnetic_order": "none"}, "notes_on_the_results": {"notes": ["The remaining notes are on the crystal's structure and ground state.", "The crystal's relaxation moved far from the starting structure."]}, "run_times": {"this_property": ["r²SCAN single point with band energies, 7 runs (34 atoms, 3×3×3 k-mesh): from 12 s (bands at 2 k-points) to 99 s (bands at 320 k-points) on 16 vCPUs (Intel Xeon), summing to 6.8 min.", "BoltzTraP2, band interpolation and Boltzmann transport (34 atoms, 10 bands, 689 irreducible k-points): 18 s on 4 vCPUs (AMD EPYC).", "Together these used 1.8 vCPU-hours."]}}